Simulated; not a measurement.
{"formula": "YSc3C2S2", "space_group": "P3m1", "property": "band gap under pressure", "method": {"name": "r²SCAN, from cells of slightly less and more volume with the shape and atoms relaxed, at 0 K", "program": "dft", "known_error": "In our tests of r²SCAN on nine mostly stiff crystals without moments, the gap's dE/d ln V was on average 1.0 eV from the measured one and its dE/dP 7 meV per GPa, though a soft crystal's error per GPa can be many times that."}, "caution": "The crystal's structure or ground state is in some doubt; see the notes after the results.", "structure": {"cell": {"a": 3.516, "c": 12.175}, "sites": [["Y", "1a", 0, 0, 0], ["Sc", "1a", 0, 0, 0.302], ["Sc", "1b", "1/3", "2/3", 0.5008], ["Sc", "1b", "1/3", "2/3", 0.7876], ["C", "1c", "2/3", "1/3", 0.4017], ["C", "1c", "2/3", "1/3", 0.8878], ["S", "1a", 0, 0, 0.6445], ["S", "1b", "1/3", "2/3", 0.1596]], "relaxed_in": "r²SCAN", "starting_structure": "a calculated one from the Open Quantum Materials Database"}, "values": {"gap_slope_with_pressure_meV_per_GPa": -21.3, "gap_slope_with_log_volume_eV": 2.7, "least_direct_gap_slope_with_log_volume_eV": 2.16, "hydrostatic_bulk_modulus_GPa": 127}, "ground_state": {"method": "r²SCAN", "program": "dft", "energy_above_hull_meV_per_atom": 40, "band_gap_eV": 0.1, "magnetic_order": "none"}, "notes_on_the_results": {"notes": ["With 1% less and more volume (steps of 0.01 in ln V), and the shape and atoms relaxed, the pressure changes by +1.29 and −1.24 GPa, which is a bulk modulus of 127 GPa. Each 1% of volume changes a by 0.34% and c by 0.32%.", "The r²SCAN gap changes by −27 meV when squeezed and by +27 meV when stretched, so dE/d ln V is 2.70 eV and dE/dP is −21.3 meV per GPa.", "The least direct gap changes by −22 meV when squeezed and by +22 meV when stretched, so its dE/d ln V is 2.16 eV and its dE/dP is −17.1 meV per GPa.", "The remaining notes are on the crystal's structure and ground state.", "In r²SCAN, a gap as narrow as this crystal's is often half the real one, or less."]}, "run_times": {"this_property": ["r²SCAN relaxation in a fixed cell, 5 runs (8 atoms, 784 k-points): from 11 s (1 step) to 20 s (4 steps) on 16 vCPUs (AMD EPYC), summing to 70 s.", "r²SCAN single point with band energies, 2 runs (8 atoms, 450 k-points, bands at 182 k-points): 11 s each on 16 vCPUs (AMD EPYC).", "r²SCAN single point with band energies (8 atoms, 225 k-points, bands at 111 k-points): 16 s on 4 vCPUs (AMD EPYC).", "Together these used 26 vCPU-minutes."]}}